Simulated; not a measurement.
{"step": "Ni(Me-amd)2* → Ni(Me-amd)* + Me-amd*", "covered_by": "Me-amd*, 4 in the cell, or 2.4 a nm²", "abbreviations": {"Me-amd": "N,N'-dimethylacetamidinate, C4H9N2"}, "face": "NiAl(110)", "about": "Part of a network of reactions for the thermal atomic layer deposition of NiAl on itself. The slab was cut from the crystal at rev-vdW-DF2's lattice (a = 2.881 Å), and is 6.2 Å thick, with its lowest 50% of atoms held and Al and Ni outermost. In rev-vdW-DF2 it had the lowest surface energy of 8 endings of 5 low-index faces that aren't polar, each in its smallest cell, at chemical potentials midway between those of the film's equilibria with its two neighbouring solids. In rev-vdW-DF2's tests of this slab with Cl, CO and an adatom, a finer k-mesh than the energies' moved an energy of adsorption by up to 0.02 eV (1.2%), a wider cell (where the site was the same) by 0.01 eV (1.1%), and more held layers by 0.04 eV (2.9%), where the percentages are of those energies' mean size.", "method": "Plane-wave PAW DFT in our DFT code. rev-vdW-DF2 made the structures and vibrations, from starts that learned potentials proposed, and r²SCAN+rVV10, optB88-vdW and RPBE are single points on those structures. optB88-vdW is close kin to rev-vdW-DF2, so their agreement shows little. RPBE has no dispersion, so it binds large fragments too weakly, to the slab and to each other. A star marks what is adsorbed. Energies are electronic, with no zero-point energy unless they say so. PET-MAD ran with D3 dispersion. The slab is Al56Ni56, with its lowest 56 atoms held, in a cell of 1.64 nm² by 25 Å, with a dipole correction. Its k-mesh is 2×2 shifted for structures and 3×3 for energies, which are extrapolated from a Gaussian smearing of 0.2 eV. Each energy had a search for lower electronic states. rev-vdW-DF2's also tested for a magnet, and the other methods have spin only where it found one. In a bond or a structure the slab's atoms are marked (s) and the layer's (l), and z is from the slab's highest atom under the layer alone. Atoms count as bonded within 1.22 times the sum of their covalent radii plus 0.1 Å, and hollows of different stacking aren't told apart. Wavenumbers are with the slab held still, so by the reduced mass the stretch of a bond to one of its atoms is too low, by up to about half where that atom is much the lighter. The layer is held still too, so the stretch of a heavy atom's bond to one of its light atoms can be several times too low. The layer's copies are spectators, and whatever the equation names is added to them. Every structure has that same count, which stay whole on the slab but are arranged anew, and its energy is taken against the layer alone, as its own search arranged it, which needn't be the lowest way. What is added can squeeze the spectators into the rest of a small cell, which can cost more than on a wide face at this coverage. Only a metal atom that is added, bare or in a complex, may bond to spectators, and not if one of its ligands is their like. Any other bond to one counts as another species, and so as another step. Whether such a layer would form, or last at a process's temperature, isn't tested here. Each reactant and product is at its lowest found, in a cell of its own with the whole layer. But Ni(Me-amd)2* was sought by landing the free molecule, so a lower form may lie behind a barrier. A path may pass through such a form, and the values still count from the given one.", "the_layer_alone_in_rev-vdW-DF2": {"copies_by_their_bonds": {"N to 1 Al (×2)": 4}}, "search": "The learned potential PET-MAD began 32 scans, tried tops in 112 further arrangements of the spectators, and refined the lowest. Another search began from a low pose of Ni(Me-amd)2* that DFT had relaxed. DFT tried only the lowest few paths, and a lower one may exist. Moves between sites, of the spectators too, are taken to be faster than the step.", "known_errors": ["Against 15 barriers of small molecules on Ru, Rh, Ir and NiAl, derived from measurements (three are those of functionals that match molecular beams, one of them RPBE), the mean absolute error was 0.41 eV (46% of the mean size) in rev-vdW-DF2, 0.50 (55%) in r²SCAN+rVV10, 0.35 (39%) in optB88-vdW and 0.16 (18%) in RPBE. On average rev-vdW-DF2 put the 7 from the gas 0.56 eV (77%) too low, the 5 splittings on the surface 0.29 eV (31%) too low and the 3 recombinations 0.28 eV (22%) too high. In rev-vdW-DF2, 29 differences between them of over 0.2 eV (0.87 on average) were 58% off, and 86% had the right sign. So rev-vdW-DF2 missed our pass mark (0.2 eV and 25%, with differences under 50% off and 85% right in sign). RPBE met it. Trends between faces are barely tested. No measured case had a halogen, a precursor or a large ligand, or was on Mo or a silicide.", "In all 26 whole reactions that were checked against tabulated enthalpies (of metal halides, carbonyls and RuO₄), all four methods put the way from the gaseous precursor to the film too far uphill, by a mean 1.6 to 1.9 eV a molecule (47% to 57% of the mean size). Their spread doesn't show this error, and how it's shared among the steps is unknown.", "That check is of clean faces. Among spectators only two values were checked, water's binding among O on Ru and CO's barrier to burning among O on Rh (with 0.44 of a layer, against the measured 0.5), and the mean absolute error was 0.18 eV (20% of the mean size) in rev-vdW-DF2, 0.33 (37%) in r²SCAN+rVV10, 0.18 (21%) in optB88-vdW and 0.27 (30%) in RPBE. These are too few for a pass.", "A lower arrangement may exist. A fragment that is no step's reactant has seldom had such a start.", "Of 161 random states and tops on covered faces, a search twice as long from another seed found one lower by over 0.1 eV for 29 (18%), by 1.12 eV at most, and only a higher one for 25. It found one for 1 of the 2 that had none.", "In 14 random cases with no spin in the narrower cells, VASP's r²SCAN+rVV10 gave the saddles' heights over their two ends within 0.008 eV of this program's on average (1.0% of their mean size), and 0.04 eV at worst."], "outcome": "The top is a saddle that was converged on DFT's forces, with a negative curvature along its mode. DFT relaxations from its two sides gave the structures before and after it. Those could stop at 0.05 eV/Å, so either may be a shelf and no true minimum. The Ni–N distance is already 2.32 Å in the minimum before this saddle, which is past what counts as a bond. DFT also followed that first stretch, and its top lies 0.22 eV lower in rev-vdW-DF2.", "top_above_the_reactants_eV": {"covered": {"rev-vdW-DF2": 0.62, "r²SCAN+rVV10": 0.66, "optB88-vdW": 0.55, "RPBE": 0.06, "range": "0.60 eV, 127% of their mean size (0.11 eV without RPBE)"}, "clean": {"rev-vdW-DF2": 0.42, "r²SCAN+rVV10": 0.49, "optB88-vdW": 0.39, "RPBE": 0.38}}, "top_above_the_free_molecule_eV": {"covered": {"rev-vdW-DF2": -1.07, "r²SCAN+rVV10": -1.32, "optB88-vdW": -1.32, "RPBE": 3.5, "range": "4.82 eV, 267% of their mean size (0.25 eV without RPBE)", "signs": "differ, but only by RPBE's"}, "clean": {"rev-vdW-DF2": -2.91, "r²SCAN+rVV10": -2.96, "optB88-vdW": -3.12, "RPBE": -0.6}}, "rise_of_the_top_from_the_clean_face_eV": {"rev-vdW-DF2": 1.84, "r²SCAN+rVV10": 1.64, "optB88-vdW": 1.8, "RPBE": 4.1, "range": "2.46 eV, 105% of their mean size (0.20 eV without RPBE)", "signs": "agree"}, "rates": {"about": "By transition-state theory, at kT/h over the highest in free energy of the top and the two sides, with no tunnelling, diffusion or count of equivalent paths. Where two fragments meet, a constant is per site, and is to be multiplied by both coverages. The adsorbate's atoms vibrate harmonically on a rigid slab, with imaginary modes and those under 50 cm⁻¹ raised to that, which understates the entropy of what is loosely bound. They leave out the layer's own vibrations and the entropy of its arrangements. The products apart have no energy here, so no rise to them is counted.", "°C": [200, 300, 400], "forward": {"rev-vdW-DF2_zero_point_change_to_the_top_eV": -0.03, "rev-vdW-DF2_prefactor_over_the_top_at_300_°C_per_s": "1.0e+14", "log10_rate_constant_per_s": {"rev-vdW-DF2": [7.7, 8.8, 9.6], "r²SCAN+rVV10": [7.2, 8.5, 9.3], "optB88-vdW": [8.4, 9.4, 10.2], "RPBE": [13.0, 13.1, 13.1], "range": [5.8, 4.6, 3.8], "range_without_RPBE": [1.2, 0.9, 0.9]}}, "from_the_gas": {"about": "Of an ideal gas that is trapped at every collision, and then either leaves or takes this step, on 15 sites a nm². It assumes a free way to where the path begins, which may be a ready hole in the layer, so the real chance may be orders of magnitude lower.", "collisions_per_site_and_s_at_10_Pa": [5300.0, 4800.0, 4500.0], "log10_chance_per_collision_if_the_way_in_is_free": {"rev-vdW-DF2": [0.0, -0.4, -1.5], "r²SCAN+rVV10": [0.0, 0.0, -0.1], "optB88-vdW": [0.0, 0.0, -0.1], "RPBE": [-47.7, -41.1, -36.4], "range": [47.7, 41.1, 36.3], "range_without_RPBE": [0.0, 0.4, 1.4]}}}, "in_rev-vdW-DF2": {"apart": {"Ni(Me-amd)2*": "Ni to 2 Al and 2 Ni; N to 1 Al (×4)"}, "along_the_path": {"before": {"eV_against_the_top_on_the_structures_mesh": -0.28, "parting_Ni1–N6_Å": 2.32, "bonded": "Ni to 2 Al and 2 Ni; N to 1 Al (×3)"}, "top": {"eV_against_the_top_on_the_structures_mesh": 0.0, "parting_Ni1–N6_Å": 2.34, "bonded": "Ni to 2 Al and 2 Ni; N to 1 Al (×2)"}, "after": {"eV_against_the_top_on_the_structures_mesh": -0.17, "parting_Ni1–N6_Å": 2.7, "bonded": "Ni to 2 Al and 2 Ni; N to 1 Al (×2)"}}, "at_the_top": {"bonds_to_the_slab_Å": {"Ni1–Al(s)": [2.32, 2.65], "Ni1–Ni(s)": [2.35, 2.42], "N6–Al(s)": [2.0], "N12–Al(s)": [2.01]}, "own_bonds_Å": {"C2–N6": 1.46, "N6–C7": 1.35, "C7–C8": 1.51, "C7–N12": 1.33, "N12–C13": 1.46, "Ni1–N21": 1.91, "C17–N21": 1.45, "N21–C22": 1.34, "C22–C23": 1.52, "C22–N27": 1.33, "N27–C28": 1.44}, "bader_charge_e": -1.69, "bader_charges_e": {"Ni1": -0.12, "C2": 0.32, "N6": -1.32, "C7": 1.0, "C8": 0.01, "N12": -1.32, "C13": 0.33, "C17": 0.35, "N21": -1.13, "C22": 1.02, "C23": 0.0, "N27": -1.13, "C28": 0.35}, "work_function_eV": {"the_layer_alone": 2.75, "with_it": 2.63}, "wavenumbers_cm-1": "42 66 75 87 97 100 104 114 122 128 132 143 152 165 175 191 211 220 231 249 257 283 309 316 334 335 368 369 432 528 530 536 540 600 613 791 809 956 971 994 995 1033 1037 1068 1082 1082 1090 1111 1113 1136 1145 1152 1156 1331 1335 1362 1365 1367 1379 1399 1404 1411 1416 1422 1425 1430 1434 1436 1438 1445 1447 1450 1457 1498 1504 2808 2827 2842 2880 2886 2897 2934 2937 2948 2956 2973 2980 2981 2985 2986 2993 3038 3074", "to_the_nearest_spectators_Å": ["H16–H(l) 1.99", "H5–H(l) 2.12", "N27–H(l) 2.46"], "structure_Å": "Ni1 0.00 0.00 1.29; C2 2.26 -1.60 2.76; H3 2.64 -2.47 3.33; H4 2.07 -0.76 3.45; H5 3.04 -1.30 2.05; N6 1.08 -1.97 1.97; C7 0.02 -2.46 2.64; C8 0.01 -2.32 4.15; H9 -0.89 -2.74 4.61; H10 0.09 -1.26 4.42; H11 0.88 -2.83 4.58; N12 -0.97 -3.06 1.99; C13 -2.20 -3.32 2.72; H14 -2.99 -3.56 2.00; H15 -2.10 -4.18 3.42; H16 -2.53 -2.44 3.29; C17 -2.03 0.66 3.37; H18 -2.51 1.62 3.63; H19 -2.63 0.20 2.58; H20 -2.09 0.00 4.27; N21 -0.68 0.82 2.87; C22 0.17 1.70 3.41; C23 -0.04 2.23 4.82; H24 0.07 3.32 4.86; H25 0.73 1.81 5.49; H26 -1.02 1.96 5.22; N27 1.24 2.04 2.69; C28 2.30 2.74 3.35; H29 3.12 2.89 2.63; H30 2.02 3.74 3.74; H31 2.72 2.19 4.22; Al(s) -1.09 1.37 -0.23; Al(s) 1.27 -1.92 -0.02; Ni(s) 1.40 0.52 -0.53; Ni(s) -1.13 -1.13 -0.52; Al(s) -1.03 -3.54 0.03; H(l) -4.22 -1.39 3.39; H(l) 4.85 -0.20 1.98; H(l) 0.21 4.26 2.67"}}, "notes": ["Ni(Me-amd)2* is bound differently on the clean face (Ni to 2 Al and 2 Ni; N to 1 Al (×4)), so the two faces' values are of unlike states.", "In RPBE the reactant lies above the free molecule at this structure, so barriers and rates from that state mean little there."], "doubts": ["The barrier to getting through the layer from the gas has no estimate here, and may be what limits this step.", "Some of these results are doubtful; see the notes after them."], "notes_on_the_results": {"doubts": ["In rev-vdW-DF2 2 of 6 starts of Ni(Me-amd)2* didn't stay as they were. The lowest of those became Ni(Me-amd)* + Me-amd*, 0.03 eV below the given state, which may be short-lived.", "On a rigid slab the saddle has no imaginary mode, so its lowest one is left out of the rates."]}, "run_times": ["a search for a fragment's layers with the learned potential PET-MAD (232 atoms): 5,653 s on 16 vCPUs (AMD EPYC).", "anneals by molecular dynamics, and relaxations with a learned potential, and not DFT (172 atoms): 41 s on one shared H100.", "relaxations with a learned potential, and not DFT (172 atoms): 1 s on one shared H100.", "rev-vdW-DF2 relaxation of a slab in our DFT code, 4 runs (172 atoms): 333 to 563 s each on 16 vCPUs (AMD EPYC).", "rev-vdW-DF2 single point on a slab in our DFT code, with a search for lower electronic states, 2 runs (172 atoms): 48 to 621 s each on 16 vCPUs (AMD EPYC).", "a search for a fragment's poses with the learned potential PET-MAD (143 atoms): 3,121 s on 16 vCPUs (AMD EPYC).", "a search for a step's saddles with the learned potential PET-MAD, 3 runs (143 to 203 atoms): 2,460 to 7,831 s each on 16 vCPUs (AMD EPYC, Intel Xeon).", "a search for a fragment's poses among spectators with the learned potential PET-MAD (203 atoms): 3,158 s on 16 vCPUs (Intel Xeon).", "rev-vdW-DF2 search for a saddle and its ends in our DFT code, with the learned potential PET-MAD choosing the steps, 3 runs (203 atoms): 2,231 to 4,661 s each on 16 vCPUs (Intel Xeon).", "r²SCAN+rVV10 single point on a slab in our DFT code, with a search for lower electronic states (172 atoms): 440 s on 16 vCPUs (AMD EPYC).", "optB88-vdW single point on a slab in our DFT code, with a search for lower electronic states (172 atoms): 153 s on 16 vCPUs (AMD EPYC).", "RPBE single point on a slab in our DFT code, with a search for lower electronic states (172 atoms): 103 s on 16 vCPUs (AMD EPYC).", "rev-vdW-DF2 single point on a slab in our DFT code, with a search for lower electronic states (203 atoms): 405 s on 32 vCPUs (AMD EPYC).", "r²SCAN+rVV10 single point on a slab in our DFT code, with a search for lower electronic states (203 atoms): 207 s on 32 vCPUs (Intel Xeon).", "optB88-vdW single point on a slab in our DFT code, with a search for lower electronic states (203 atoms): 91 s on 32 vCPUs (Intel Xeon).", "RPBE single point on a slab in our DFT code, with a search for lower electronic states (203 atoms): 47 s on 32 vCPUs (AMD EPYC).", "rev-vdW-DF2 force constants of an adsorbate by finite differences in our DFT code, 6 runs (203 atoms): 1,135 to 2,177 s each on 16 vCPUs (Intel Xeon)."]}